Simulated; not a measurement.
{"formula": "Ca2Zn3Ga4Sn", "space_group": "P-4m2", "property": "plasma frequency and Fermi velocity", "method": {"name": "r²SCAN", "program": "The DFT code and BoltzTraP2 26.3.1", "known_error": "In our tests on 28 metals, its plasma frequencies missed the measured ones by 13% in the median and were mostly too high, most of all in the magnets Fe and FeSn, at 1.7 and 2.6 times the measured."}, "notes": ["BoltzTraP2 interpolated the bands from 270 irreducible k-points. The sums over the Fermi surface are at 300 K, without spin–orbit coupling. The plasma frequency is Drude's, unscreened. All electrons are taken to have one mean free path λ, which isn't calculated. Correlations that make electrons heavier are left out.", "The remaining notes are on the crystal's structure and ground state.", "r²SCAN puts grey tin, the reference for Sn, about 0.1 eV per atom too far below white tin, the metal (against the real difference in Mehl et al., arXiv:2010.07168). So a metal's formation energy can be about 0.1 eV too high for each Sn atom, as our fit to measured intermetallics also finds, with a wide scatter. That changes its energy above the hull only where elemental Sn is a competing phase."], "structure": {"cell": {"a": 4.222, "c": 11.211}, "sites": [["Ca", "2g", 0, 0.5, 0.2657], ["Zn", "1a", 0, 0, 0], ["Zn", "2g", 0, 0.5, 0.631], ["Ga", "1c", 0.5, 0.5, 0.5], ["Ga", "1d", 0, 0, 0.5], ["Ga", "2g", 0, 0.5, 0.8483], ["Sn", "1b", 0.5, 0.5, 0]], "relaxed_in": "r²SCAN", "starting_structure": "a calculated one from the Alexandria database"}, "values": {"plasma_frequency_eV": 4.94, "rms_fermi_velocity_1e5_m_per_s": 9.86, "resistivity_times_mean_free_path_1e-16_ohm_m2": 21.0, "lowest_plasma_frequency_eV": 2.17, "highest_plasma_frequency_eV": 5.85, "resistivity_times_mean_free_path_along_best_axis_1e-16_ohm_m2": 15.3, "resistivity_times_mean_free_path_along_worst_axis_1e-16_ohm_m2": 84.6}, "ground_state": {"method": "r²SCAN", "program": "dft", "energy_above_hull_meV_per_atom": 51, "magnetic_order": "none"}, "notes_on_the_results": {"notes": ["The plasma frequency is 5.85 eV in the ab plane and 2.17 along c, with a root mean square of 4.94. On their own k-mesh, these sums have 0.19 states per eV and atom at the Fermi level.", "The resistivity times λ is 15.3 × 10⁻¹⁶ Ω m² in the ab plane and 84.6 along c, with a harmonic mean of 21.0."]}, "run_times": {"this_property": ["r²SCAN single point with band energies (10 atoms, 256 k-points, bands at 50 k-points): 25 s on 4 vCPUs (AMD EPYC).", "r²SCAN single point with band energies, 4 runs (10 atoms, 256 k-points): from 8 s (bands at 105 k-points) to 33 s (bands at 320 k-points) on 16 vCPUs (AMD EPYC), summing to 84 s.", "BoltzTraP2, band interpolation and Boltzmann transport, 3 runs (10 atoms, 4 bands): from 6 s (50 irreducible k-points) to 8 s (270 irreducible k-points) on 4 vCPUs (AMD EPYC), summing to 21 s.", "Together these used 25 vCPU-minutes."]}}